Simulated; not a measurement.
{"formula": "Y6MnAs2", "space_group": "P-62m", "property": "plasma frequency and Fermi velocity", "method": {"name": "r²SCAN+rVV10", "program": "The DFT code and BoltzTraP2 26.3.1", "known_error": "In our tests on 28 metals, its plasma frequencies missed the measured ones by 13% in the median and were mostly too high, most of all in the magnets Fe and FeSn, at 1.7 and 2.6 times the measured."}, "notes": ["BoltzTraP2 interpolated the bands from 96 irreducible k-points. The sums over the Fermi surface are at 300 K, without spin–orbit coupling. The plasma frequency is Drude's, unscreened. All electrons are taken to have one mean free path λ, which isn't calculated. Correlations that make electrons heavier are left out.", "These are the figures of the magnetic order that is given, and can change much with that order.", "The remaining notes are on the crystal's structure and ground state.", "r²SCAN+rVV10 can give a metal moments that are too large, or that the real one lacks, and can choose the wrong order."], "values": {"plasma_frequency_eV": 1.72, "rms_fermi_velocity_1e5_m_per_s": 3.07, "resistivity_times_mean_free_path_1e-16_ohm_m2": 52.3, "lowest_plasma_frequency_eV": 1.36, "highest_plasma_frequency_eV": 2.28, "resistivity_times_mean_free_path_along_best_axis_1e-16_ohm_m2": 29.7, "resistivity_times_mean_free_path_along_worst_axis_1e-16_ohm_m2": 84.6, "spin_polarisation_of_current_percent": 33}, "structure": {"cell": {"a": 7.858, "c": 4.291}, "sites": [["Y", "3f", 0.4126, 0, 0], ["Y", "3g", 0.7507, 0, 0.5], ["Mn", "1a", 0, 0, 0], ["As", "2d", "1/3", "2/3", 0.5]], "relaxed_in": "r²SCAN+rVV10", "starting_structure": "a calculated one from the Open Quantum Materials Database"}, "ground_state": {"method": "r²SCAN+rVV10", "program": "dft", "energy_above_hull_meV_per_atom": 53, "magnetic_order": "ferrimagnetic"}, "notes_on_the_results": {"notes": ["The plasma frequency is 1.36 eV in the ab plane and 2.28 along c, with a root mean square of 1.72.", "The resistivity times λ is 84.6 × 10⁻¹⁶ Ω m² in the ab plane and 29.7 along c, with a harmonic mean of 52.3.", "The mean plasma frequency is 1.41 eV for the majority spin and 0.99 eV for the minority spin, which add in squares. In these sums the two spins have 0.20 and 0.10 states per eV and atom, with root-mean-square velocities of 3.09 and 3.03 × 10⁵ m/s. With one relaxation time, the current's spin polarisation is 33%, in favour of the majority spin."]}, "run_times": {"this_property": ["r²SCAN+rVV10 single point with band energies, 3 runs (9 atoms, 588 k-points, spin-polarised): from 19 s (bands at 42 k-points) to 52 s (bands at 320 k-points) on 16 vCPUs (AMD EPYC), summing to 1.7 min.", "BoltzTraP2, band interpolation and Boltzmann transport, 2 runs (9 atoms, 12 bands): 3 s (42 irreducible k-points) and 4 s (96 irreducible k-points) on 4 vCPUs (AMD EPYC).", "Together these used 27 vCPU-minutes."]}}